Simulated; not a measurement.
{"formula": "Sr2CuO2F2", "space_group": "I4/mmm", "property": "refractive index and optical absorption", "method": {"name": "r²SCAN by independent particles, moved to HSE06's gap, without excitons, local fields, phonons or spin–orbit coupling", "program": "dft", "known_error": "We have no test on magnets, and in our tests on 54 other crystals with direct gaps over 1.2 eV, it missed the refractive index measured below the gap by 3% on average."}, "notes": ["The onsets share the error of HSE06's gap. In our tests on nine magnetic oxides of copper, HSE06's gap was always wider than the measured one, by 1.4 eV on average.", "The remaining notes are on the crystal's structure and ground state.", "r²SCAN can choose the wrong magnetic order, or give one to a crystal that really has none."], "caution": "Some of these results are doubtful; see the notes after them.", "values": {"refractive_index_at_long_wavelengths": 1.89, "electronic_permittivity": 3.57, "refractive_index_at_589_nm": 1.98, "refractive_index_at_589_nm_by_polarisation": {"across c": 2.12, "along c": 1.68}, "birefringence_at_long_wavelengths": 0.33, "birefringence_at_589_nm": 0.442, "abbe_number": 11, "onset_of_direct_absorption_at_1_per_μm_eV": 3.79, "onset_above_band_gap_eV": 0.86, "onset_of_direct_absorption_at_10_per_μm_eV": 3.79, "direct_absorption_at_589_nm_per_μm": 0, "efficiency_of_an_ideal_solar_cell_0.5_μm_thick_by_direct_absorption_percent": 0.2}, "structure": {"cell": {"a": 3.834, "c": 13.45}, "sites": [["Sr", "4e", 0, 0, 0.3734], ["Cu", "2a", 0, 0, 0], ["O", "4c", 0, 0.5, 0], ["F", "4e", 0, 0, 0.1895]], "relaxed_in": "r²SCAN", "starting_structure": "a calculated one from the Open Quantum Materials Database"}, "ground_state": {"method": "r²SCAN", "program": "dft", "energy_above_hull_meV_per_atom": 52, "magnetic_order": "antiferromagnetic"}, "notes_on_the_results": {"notes": ["Every transition is moved up by 2.39 eV, which makes the least direct gap 3.79 eV, as in HSE06. The band gap in HSE06 is 2.92 eV, and without phonons nothing is absorbed between the two.", "The transition across r²SCAN's least direct gap is allowed: its Kane energy 2|p|²/m is 1.87 eV, as a mean over polarisations (2.8 across c and 0.00 along c).", "Some polarisation reaches 1 per μm at 3.79 eV, and at 7.01 eV all of them do, a spread of 3.22 eV. By axis, it is first reached at 3.79 eV across c and 7.01 eV along c.", "Up to 11 eV, the mean ε₂, smoothed by 0.1 eV, has peaks of 11 at 3.9 eV, 1.0 at 5.0 eV, 0.90 at 5.9 eV and 1.1 at 7.0 eV.", "Sunlight (AM1.5G) offers 2.3 mA/cm² above the band gap of 2.92 eV, of which a film 500 nm thick on a mirror, with no reflection at its front, absorbs 0.1 by direct transitions. With only the radiative loss of a perfect absorber with that gap, a film's efficiency would be 0.2%. With so indirect a gap a real film also absorbs with a phonon's help, as silicon does, and could be far more efficient. That is as uncertain as the absorption near the edge.", "The shift exceeds the gap that it corrects, so the strength of the absorption near the edge is uncertain. Where that absorption is strong, the index is uncertain too, even at long wavelengths. In a magnet one shift for all transitions is crude, and those within an ion's own shell, which colour many such crystals, are missing.", "The remaining notes are on the crystal's structure and ground state.", "Another structure of this formula, one from the Materials Project in space group I4/mmm too but with its atoms arranged differently, lies 29 meV per atom below the crystal.", "Without a U, the gap in r²SCAN of a compound with moments on an open d shell can be several times too narrow."]}, "run_times": {"this_property": ["HSE06 single point with band energies (14 atoms, 36 k-points, bands at 6 k-points, spin-polarised): 20 s on 16 vCPUs (AMD EPYC).", "r²SCAN single point with independent-particle optics (14 atoms, 200 k-points, 100-point k-mesh for the optics, 128 bands, k·p interpolation between the k-points, spin-polarised): 37 s on 16 vCPUs (AMD EPYC).", "r²SCAN single point with independent-particle optics (14 atoms, 200 k-points, 1 k-point for the optics, 39 empty bands, spin-polarised): 20 s on 16 vCPUs (AMD EPYC).", "Together these used 21 vCPU-minutes."]}}